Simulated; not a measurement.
{"formula": "Mg3NpO6", "space_group": "R-3", "property": "magnetic ground state among collinear orders", "method": {"name": "r²SCAN+U (U = 1 eV on Np)", "program": "dft", "known_error": "Our tests don't give its error for the magnetic order of a compound of Np or Pu, and it can choose the wrong order, or give one to a crystal that really has none."}, "notes": ["The moments are spins alone, and a site's is that within a sphere whose radius is about 0.4 of its atom's shortest bond.", "A label such as Np1 counts that element's sites, in the structure's order.", "The values with spin–orbit coupling rest on a further run, with no atom moved and the spins started along c. All the others leave it out. A small change in an actinide's spin doesn't show that the coupling matters little.", "The moments on neptunium are the spins alone, without the orbital moment, which opposes the spin and is usually as large or larger. The real moments on neptunium, and their order, may be quite different, or they may vanish.", "With spin–orbit coupling a gap in r²SCAN+U is usually too narrow, so it needn't be nearer the real one than the gap without."], "caution": "Some of these results are doubtful; see the notes after them.", "values": {"magnetic_order": "ferrimagnetic", "kind_of_order_is_decided_in_this_method": false, "net_moment_μB_per_formula_unit": 0.0, "site_moments_μB": {"Np1": 1.05, "Np2": -1.05, "O1": -0.05, "O2": 0.05}, "with_spin_orbit": {"sizes_of_spin_moments_μB": {"Np": 0.97}}, "without_it_on_the_same_k_points": {"sizes_of_spin_moments_μB": {"Np": 1.05}}, "list_of_orders": [{"order": "spins opposed in none of the Np1–Np2 pairs at 5.28 Å, 2/3 at 5.40 Å and 2/3 of the Np2–Np2 pairs at 6.20 Å", "energy_meV_per_magnetic_atom": -0.3}, {"order": "the ground state's order (spins opposed in all of the Np1–Np2 pairs at 5.28 Å, all at 5.40 Å and none of the Np2–Np2 pairs at 6.20 Å)", "energy_meV_per_magnetic_atom": -0.3}, {"order": "spins opposed in half of the Np1–Np2 pairs at 5.28 Å, half at 5.40 Å and none of the Np2–Np2 pairs at 6.20 Å", "energy_meV_per_magnetic_atom": -0.2}, {"order": "parallel spins", "energy_meV_per_magnetic_atom": 0}]}, "structure": {"cell": {"a": 8.843, "c": 10.553}, "sites": [["Mg", "18f", 0.0399, 0.2664, 0.2114], ["Np", "3a", 0, 0, 0], ["Np", "3b", 0, 0, 0.5], ["O", "18f", 0.0221, 0.1892, 0.8761], ["O", "18f", 0.0249, 0.2099, 0.3983]], "relaxed_in": "r²SCAN+U (U = 1 eV on Np)", "starting_structure": "a calculated one from the Alexandria database"}, "ground_state": {"method": "r²SCAN+U", "program": "dft", "energy_above_hull_meV_per_atom": 46}, "notes_on_the_results": {"notes": ["By their coarse meshes of k-points, the list's energies can be several meV off.", "The lowest orders that were compared lie within 1 meV per magnetic atom of each other, so in this method the crystal would order only below about 10 K, if at all, unless other pairs of spins couple more strongly.", "The magnetic order is undecided, since the lowest states are too close to rank with confidence. One of them has a net moment of 0.5 μB per formula unit, and the values are for another. Its opposed Np moments are equal, as in an antiferromagnet, and it counts as ferrimagnetic only because no symmetry relates their sites. Spins are opposed in all of the Np1–Np2 pairs at 5.28 Å and in all at 5.40 Å.", "This is the lowest state found from eight collinear starts. The list's distances and energies, per Np, are from rougher runs with fewer k-points, on the structure relaxed from parallel spins. With the full k-points, and relaxed only where that promised a gain, this state lies 0.3 meV per Np below parallel spins. Relaxing this order promised next to no gain, so its structure is the one to which the parallel start relaxed. The order that is lowest in the list ends 0.1 meV per Np above this one. The list leaves out further states, from −0.2 up.", "The electrons with a U may settle in several states, and this is the lowest that a search found in this cell."]}}